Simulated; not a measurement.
{"formula": "PtSe2F", "space_group": "P-1", "property": "phonon spectrum", "method": {"name": "harmonic phonons by finite displacements in r²SCAN+rVV10", "program": "The DFT code for the forces and phonopy 4.13 for the dynamical matrices, with our own scripts for the force constants, their interpolation and the sums", "known_error": "In our tests of r²SCAN on insulators without moments, the highest optical frequency at Γ, without any longitudinal shift, was typically 1.3% from the measured one (91 crystals) and the entropy at 298 K 1.2% (62), with nine in ten within about 6 and 4%, but one soft polar mode was 30% too low. Those tests had phonopy's usual interpolation, and not this one, which hasn't been tested against measurement. It's least sure for the softest sound waves, which it can make too stiff or too soft, and so for the displacements, above all in layers, chains or molecules."}, "notes": ["The force constants are from frozen waves at 8 distinct wavevectors, on a superlattice that is at least 7 Å across. 2 further waves were calculated apart, and the interpolation doesn't use them.", "The LO–TO splitting is from Born charges and ε∞ found by perturbation theory with r²SCAN.", "The optical frequencies at Γ are without the shift of the longitudinal modes.", "The sums over the modes are given whether or not the crystal survives to each temperature, and leave out anharmonicity and thermal expansion.", "An instability between the calculated wavevectors could be missed, as could a weak one to a uniform strain.", "The Debye temperature is that of a Debye spectrum with the same mean frequency, and can lie far from the usual one, which rests on the sound waves.", "Wavevectors q are in the reciprocal axes of the conventional cell.", "The values leave out spin–orbit coupling."], "caution": "Some of these results are doubtful; see the notes after them.", "values": {"has_imaginary_modes": false, "highest_frequency_cm-1": 504, "optical_frequencies_at_gamma_cm-1": [81, 89, 100, 119, 141, 143, 157, 158, 168, 182, 187, 195, 210, 220, 222, 228, 228, 231, 238, 447, 475], "highest_longitudinal_frequency_at_gamma_cm-1": 504, "frequencies_at_zone_boundary_cm-1": {"q = (0, 0, 1/2)": [26, 27, 39, 77, 84, 95, 115, 139, 148, 157, 160, 168, 179, 188, 197, 215, 218, 228, 228, 229, 230, 234, 467, 494], "q = (1/2, 1/2, 0)": [37, 59, 92, 96, 102, 111, 123, 141, 150, 157, 164, 169, 182, 190, 201, 208, 217, 218, 223, 226, 230, 231, 453, 466], "q = (0, 1/2, 0)": [39, 41, 59, 61, 91, 97, 103, 120, 144, 155, 178, 179, 184, 199, 204, 214, 214, 214, 221, 226, 227, 239, 450, 476], "q = (0, 1/2, 1/2)": [39, 47, 54, 56, 94, 95, 103, 112, 143, 148, 173, 174, 187, 192, 206, 214, 215, 217, 219, 226, 229, 242, 466, 472], "q = (1/2, 0, 0)": [41, 69, 77, 99, 100, 107, 114, 137, 145, 154, 174, 176, 189, 196, 199, 210, 212, 213, 217, 224, 227, 237, 453, 463], "q = (1/2, 1/2, 1/2)": [43, 55, 84, 86, 95, 118, 128, 143, 153, 157, 166, 170, 181, 189, 200, 209, 215, 217, 221, 224, 230, 236, 447, 462], "q = (1/2, 0, 1/2)": [53, 81, 82, 93, 99, 100, 121, 132, 145, 155, 180, 185, 187, 195, 197, 210, 211, 213, 217, 226, 228, 230, 446, 464]}, "dispersion_cm-1": {"(ζ, 0, 0)": {"ζ = 0": [0, 0, 0, 81, 89, 102, 120, 141, 144, 157, 158, 167, 182, 191, 195, 219, 220, 224, 228, 230, 231, 240, 460, 475], "ζ = 1/8*": [17, 29, 47, 80, 89, 109, 118, 138, 147, 152, 165, 172, 179, 188, 196, 216, 219, 223, 227, 228, 231, 239, 457, 474], "ζ = 1/4*": [31, 57, 79, 85, 89, 111, 120, 133, 149, 154, 171, 178, 179, 185, 197, 212, 216, 221, 222, 225, 229, 238, 453, 470], "ζ = 3/8*": [42, 72, 82, 88, 97, 109, 118, 136, 146, 153, 175, 176, 184, 193, 198, 209, 214, 217, 219, 224, 228, 237, 452, 465], "ζ = 1/2": [41, 69, 77, 99, 100, 107, 114, 137, 145, 154, 174, 176, 189, 196, 199, 210, 212, 213, 217, 224, 227, 237, 453, 463]}, "(0, ζ, 0)": {"ζ = 0": [0, 0, 0, 81, 91, 101, 120, 141, 143, 157, 165, 167, 182, 188, 195, 211, 220, 224, 228, 229, 231, 238, 449, 475], "ζ = 1/8*": [10, 13, 28, 78, 90, 97, 119, 140, 143, 156, 166, 170, 183, 188, 196, 211, 219, 223, 227, 229, 231, 238, 449, 475], "ζ = 1/4*": [21, 26, 54, 70, 84, 93, 119, 132, 144, 155, 171, 175, 183, 190, 200, 210, 219, 220, 225, 227, 230, 238, 449, 475], "ζ = 3/8*": [31, 37, 61, 71, 78, 92, 117, 121, 144, 155, 175, 179, 183, 195, 204, 211, 215, 218, 222, 226, 228, 239, 450, 476], "ζ = 1/2": [39, 41, 59, 61, 91, 97, 103, 120, 144, 155, 178, 179, 184, 199, 204, 214, 214, 214, 221, 226, 227, 239, 450, 476]}, "(0, 0, ζ)": {"ζ = 0": [0, 0, 0, 81, 89, 100, 123, 141, 147, 157, 158, 167, 182, 187, 195, 210, 220, 222, 228, 229, 231, 238, 475, 493], "ζ = 1/8*": [10, 12, 14, 80, 89, 100, 122, 140, 148, 157, 158, 168, 182, 187, 195, 211, 219, 223, 228, 229, 231, 237, 474, 493], "ζ = 1/4*": [19, 21, 27, 77, 87, 98, 120, 139, 149, 157, 159, 169, 180, 187, 195, 213, 219, 224, 228, 229, 231, 236, 471, 494], "ζ = 3/8*": [25, 26, 36, 77, 85, 96, 117, 139, 148, 158, 159, 168, 179, 188, 196, 214, 218, 226, 228, 229, 230, 235, 468, 494], "ζ = 1/2": [26, 27, 39, 77, 84, 95, 115, 139, 148, 157, 160, 168, 179, 188, 197, 215, 218, 228, 228, 229, 230, 234, 467, 494]}}, "density_of_states": {"bin_width_cm-1": 40, "percent_of_modes": [3, 10, 16, 13, 20, 30, 0, 0, 0, 0, 0, 8, 0]}, "mean_frequency_cm-1": 183, "mean_frequency_by_element_cm-1": {"Pt": 134, "Se": 182, "F": 235}, "debye_temperature_of_the_mean_frequency_K": 352, "widest_gap_cm-1": 204, "branch_groups": [{"branches": 22, "range_cm-1": [0, 242], "kinetic_energy_percent": {"Se": 53, "Pt": 27, "F": 20}}, {"branches": 2, "range_cm-1": [446, 504], "kinetic_energy_percent": {"F": 83, "Se": 17}}], "zero_point_energy_meV_per_atom": 34.1, "vibrational_free_energy_meV_per_atom": {"50 K": 33, "100 K": 30, "200 K": 11, "298 K": -18, "600 K": -150, "1000 K": -384}, "vibrational_entropy_J_per_K_mol_atoms": {"50 K": 3.7, "100 K": 11.3, "200 K": 24.1, "298 K": 32.9, "600 K": 49.6, "1000 K": 62.2}, "isochoric_heat_capacity_J_per_K_mol_atoms": {"50 K": 6.8, "100 K": 15.1, "200 K": 21.2, "298 K": 23.0, "600 K": 24.4, "1000 K": 24.8}, "isochoric_specific_heat_at_298_K_J_per_g_K": 0.248, "mean_on_site_force_constant_N_per_m": {"Pt": 261, "Se": 179, "F": 85}, "rms_displacement_along_one_axis_at_298_K_Å": {"Pt": 0.082, "Se": 0.09, "F": 0.143}, "rms_displacement_along_one_axis_at_0_K_Å": {"Pt": 0.03, "Se": 0.039, "F": 0.073}, "rms_displacement_by_axis_at_298_K_Å": {"Pt": {"a": 0.074, "b": 0.072, "c": 0.095}, "Se": {"a": 0.084, "b": 0.083, "c": 0.102}, "F": {"a": 0.144, "b": 0.165, "c": 0.108}}}, "structure": {"cell": {"a": 3.76, "b": 6.542, "c": 6.326, "alpha": 82.42, "beta": 80.27, "gamma": 85.69}, "sites": [["Pt", "1a", 0, 0, 0], ["Pt", "1e", 0.5, 0.5, 0], ["Se", "2i", 0.0178, 0.3398, 0.7764], ["Se", "2i", 0.4224, 0.151, 0.2022], ["F", "2i", 0.2155, 0.7145, 0.443]], "relaxed_in": "r²SCAN+rVV10", "starting_structure": "a calculated one from the Alexandria database"}, "ground_state": {"method": "r²SCAN+rVV10", "program": "dft", "energy_above_hull_meV_per_atom": 115, "magnetic_order": "none"}, "notes_on_the_results": {"notes": ["For the interpolation, each force constant, apart from the dipoles' part, which is summed by Ewald's method, is shared among its pair's periodic images, with weights that fall as the seventh power of their distance, and the shares are then adjusted to meet Born and Huang's conditions of rotational invariance and zero stress. That leaves the modes at the superlattice's own wavevectors as they were calculated.", "Calculated apart, the lowest mode is 27 cm⁻¹ at q = (1/5, 1/5, 1/5), where the interpolation gives 24, and 38 cm⁻¹ at q = (1/4, 1/4, −3/8), where the interpolation gives 36.", "The zone's boundary is listed only where a wave doubles the cell. The softest mode there has 56% of its kinetic energy on Pt and 41% on Se.", "The displacements are rough, since they rest on long waves that slide layers, chains or molecules past one another.", "The dispersion's lines are in the reciprocal axes of the conventional cell, and run from Γ up to the wave that doubles the primitive cell. A point with * is interpolated, which is least sure for the lowest branches, and can make a real mode imaginary, or an imaginary one real. At ζ = 0 the longitudinal modes have their shift for that direction. On a superlattice under 10 Å across, a low mode with * can be off by half or more, as one was in our test of HfVGe.", "The remaining notes are on the crystal's structure and ground state.", "In r²SCAN+rVV10, a gap as narrow as this crystal's is often half the real one, or less."]}, "run_times": {"this_property": ["r²SCAN+rVV10 single point, 150 runs: from 7 s (8 atoms, 360 k-points) to 6.7 min (64 atoms, 54 k-points) on 16 vCPUs, summing to 2.6 h.", "r²SCAN DFPT permittivity and Born charges with their ground state (8 atoms, 270 k-points, further k-points of its own for the field's response): 1.8 min on 16 vCPUs (AMD EPYC).", "phonopy, phonon spectrum and thermal properties from given force constants (8 atoms): 2 s on 4 vCPUs (AMD EPYC).", "phonopy, phonon spectrum and thermal properties from given force constants (8 atoms): 26 s on 1 vCPU (Intel Xeon).", "phonopy, phonon density of states from given force constants (8 atoms): 10 s on 1 vCPU (Intel Xeon).", "phonopy, phonon dispersion from given force constants (8 atoms): 1 s on 1 vCPU (Intel Xeon).", "Together these used 42 vCPU-hours."]}}